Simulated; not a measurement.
{"formula": "Cs2KBiCl6", "space_group": "P2_1/c", "property": "orbital make-up of the electronic states", "method": {"name": "r²SCAN+rVV10, with Löwdin's projections of the states", "program": "our DFT code", "known_error": "In our tests on 61 crystals, our DFT code and VASP agreed within 0.05 eV on a centre and 1 point on a share nine times in ten, but another choice of orbitals often changes a share by 10 to 60% of itself, and typically moves a centre by 0.1 eV, or by 0.3 for an early metal's d and 0.7 for a metal's p."}, "notes": ["Our DFT code projects the states on free atoms' orbitals, made orthogonal by Löwdin's method, and our own script averages over energy, so counts and shares are approximate.", "A shell's centre is the mean energy of the middle 80% of its filled states, over all its element's atoms, and its marks are the means around their 10% and 90% points. Its count includes its share of the bonds, so a formally empty shell has one too.", "Energies are from the valence-band top, and states are counted down to −17 eV. A shell may have gaps between its marks, so its centre is a mean and needn't be a level. Weight in a distant band can pull a mark far out, and the centre too.", "The shares of the highest filled and the lowest empty state are means over any states that are degenerate with them. Those within 0.3 eV can differ, since a flatter band nearby can outweigh that state.", "The rest of the states lies in shells that aren't named, such as most elements' outer s, or in no orbital, as between the atoms. Most metals' empty p shells aren't projected on, so their neighbours' counts and shares take in part of that weight.", "The empty d shell of Cs isn't projected on, so the other atoms' shares take in part of that weight.", "These states are calculated without spin–orbit coupling, which would split Bi 6p and Cs 5p.", "The remaining notes are on the crystal's structure and ground state.", "Without spin–orbit coupling, the gap in r²SCAN+rVV10 of a compound of Pb, Bi or Po can be far wider than the real one, as it is in PbTe and Bi₂Te₃.", "With spin–orbit coupling a gap in r²SCAN+rVV10 is usually too narrow, so it needn't be nearer the real one than the gap without."], "values": {"filled_shells": {"Cs 5p": {"electrons_per_atom": 6.0, "centre_eV": -6.32, "lower_mark_eV": -6.4, "upper_mark_eV": -6.3}, "K 3p": {"electrons_per_atom": 6.0, "centre_eV": -11.46, "lower_mark_eV": -11.5, "upper_mark_eV": -11.4}, "Bi 6s": {"electrons_per_atom": 2.0, "centre_eV": -8.54, "lower_mark_eV": -12.8, "upper_mark_eV": -0.8}, "Bi 6p": {"electrons_per_atom": 1.8, "centre_eV": null, "lower_mark_eV": null, "upper_mark_eV": -3.0}, "Cl 3p": {"electrons_per_atom": 5.6, "centre_eV": -1.35, "lower_mark_eV": -2.8, "upper_mark_eV": -0.7}}, "shares_within_0.3_eV_of_the_valence_band_top_percent": {"Cl 3p": 82, "Bi 6s": 16, "the rest": 2}, "shares_within_0.3_eV_of_the_conduction_band_bottom_percent": {"Bi 6p": 60, "Cl 3p": 20, "the rest": 20}, "shares_of_the_highest_filled_state_percent": {"Cl 3p": 83, "Bi 6s": 16, "the rest": 2}, "shares_of_the_lowest_empty_state_percent": {"Bi 6p": 58, "Cl 3p": 17, "the rest": 25}}, "structure": {"cell": {"a": 7.664, "b": 8.045, "c": 13.616, "beta": 124.47}, "sites": [["Cs", "4e", 0.2694, 0.0604, 0.751], ["K", "2a", 0, 0, 0], ["Bi", "2d", 0.5, 0, 0.5], ["Cl", "4e", 0.1973, 0.0094, 0.2631], ["Cl", "4e", 0.2429, 0.6849, 0.0341], ["Cl", "4e", 0.3509, 0.2156, 0.0339]], "relaxed_in": "r²SCAN+rVV10", "starting_structure": "a calculated one from the Alexandria database"}, "ground_state": {"method": "r²SCAN+rVV10", "program": "our DFT code", "energy_above_hull_meV_per_atom": 10, "magnetic_order": "none"}, "notes_on_the_results": {"notes": ["Part of Bi 6p lies far down, among the s bands, which pull its lower mark down to −13.8 eV, and can pull its centre too, which comes out at −4.43 eV, so neither is given as a value.", "The highest energy at which Cs 5p holds most of the states is −6.24 eV, and the next band begins 3.00 eV above that. The highest energy at which K 3p holds most of the states is −11.39 eV, and the next band begins 2.30 eV above that."]}, "run_times": {"this_property": ["Our DFT code, r²SCAN+rVV10 single point with density of states (20 atoms, 36 k-points, 280-point k-mesh for the density of states): 1.8 min on 16 vCPUs (Intel Xeon)."]}}